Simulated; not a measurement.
{"step": "SiH3Cl* → SiH2Cl* + H*", "covered_by": "Cl*, 10 in the cell, or 8.0 a nm²", "face": "tetragonal WSi₂(112)", "about": "Part of a network of reactions for the thermal atomic layer deposition of WSi2 on itself. The slab was cut from the crystal at rev-vdW-DF2's lattice (a = 3.226, c = 7.858 Å), and is 8.4 Å thick, with its lowest 57% of atoms held and Si outermost. In rev-vdW-DF2 it had the lowest surface energy of 19 endings of 9 low-index faces that aren't polar, each in its smallest cell, at chemical potentials midway between those of the film's equilibria with its two neighbouring solids. In rev-vdW-DF2's tests of this slab with Cl, CO and an adatom, a finer k-mesh than the energies' moved an energy of adsorption by up to 0.005 eV (0.3%), a wider cell (where the site was the same) by 0.04 eV (2.4%), and more held layers by 0.09 eV (5.5%), where the percentages are of those energies' mean size. Its outer atoms shift off their symmetric places, in patterns that lie within 0.02 eV a cell of one another. The film is taken to be this form of the crystal, though it may grow in another, or be amorphous.", "method": "Plane-wave PAW DFT in our DFT code. rev-vdW-DF2 made the structures and vibrations, from starts that learned potentials proposed, and r²SCAN+rVV10, optB88-vdW and RPBE are single points on those structures. optB88-vdW is close kin to rev-vdW-DF2, so their agreement shows little. RPBE has no dispersion, so it binds large fragments too weakly, to the slab and to each other. A star marks what is adsorbed. Energies are electronic, with no zero-point energy unless they say so. PET-MAD ran with D3 dispersion. The slab is W24Si60, with its lowest 48 atoms held, in a cell of 1.24 nm² by 25 Å, with a dipole correction. Its k-mesh is 2×2 shifted for structures and 3×3 for energies, which are extrapolated from a Gaussian smearing of 0.2 eV. Each energy had a search for lower electronic states. rev-vdW-DF2's also tested for a magnet, and the other methods have spin only where it found one. In a bond or a structure the slab's atoms are marked (s) and the layer's (l), and z is from the slab's highest atom under the layer alone. Atoms count as bonded within 1.22 times the sum of their covalent radii plus 0.1 Å, and hollows of different stacking aren't told apart. Wavenumbers are with the slab held still, so by the reduced mass the stretch of a bond to one of its atoms is too low, by up to about half where that atom is much the lighter. The layer is held still too, so the stretch of a heavy atom's bond to one of its light atoms can be several times too low. The layer's copies are spectators, and whatever the equation names is added to them. Every structure has that same count, which stay whole on the slab but are arranged anew, and its energy is taken against the layer alone, as its own search arranged it, which needn't be the lowest way. What is added can squeeze the spectators into the rest of a small cell, which can cost more than on a wide face at this coverage. Only a metal atom that is added, bare or in a complex, may bond to spectators, and not if one of its ligands is their like. Any other bond to one counts as another species, and so as another step. Whether such a layer would form, or last at a process's temperature, isn't tested here. Each reactant and product is at its lowest found, in a cell of its own with the whole layer. But SiH3Cl* was sought by landing the free molecule, so a lower form may lie behind a barrier. A path may pass through such a form, and the values still count from the given one.", "the_layer_alone_in_rev-vdW-DF2": {"copies_by_their_bonds": {"Cl to 1 Si": 9, "Cl to 1 Si and 1 W": 1}, "it_rebuilds_the_face": "It moves atoms of the slab by up to about 1.8 Å."}, "search": "The learned potential PET-MAD began 18 scans and 40 guesses with the bonds half made, tried tops in 112 further arrangements of the spectators, and refined the lowest. DFT tried 2 of its lowest paths, and a lower one may exist. Moves between sites, of the spectators too, are taken to be faster than the step.", "known_errors": ["Against 15 barriers of small molecules on Ru, Rh, Ir and NiAl, derived from measurements (three are those of functionals that match molecular beams, one of them RPBE), the mean absolute error was 0.41 eV (46% of the mean size) in rev-vdW-DF2, 0.50 (55%) in r²SCAN+rVV10, 0.35 (39%) in optB88-vdW and 0.16 (18%) in RPBE. On average rev-vdW-DF2 put the 7 from the gas 0.56 eV (77%) too low, the 5 splittings on the surface 0.29 eV (31%) too low and the 3 recombinations 0.28 eV (22%) too high. In rev-vdW-DF2, 29 differences between them of over 0.2 eV (0.87 on average) were 58% off, and 86% had the right sign. So rev-vdW-DF2 missed our pass mark (0.2 eV and 25%, with differences under 50% off and 85% right in sign). RPBE met it. Trends between faces are barely tested. No measured case had a halogen, a precursor or a large ligand, or was on Mo or a silicide.", "That check is of clean faces. Among spectators only two values were checked, water's binding among O on Ru and CO's barrier to burning among O on Rh (with 0.44 of a layer, against the measured 0.5), and the mean absolute error was 0.18 eV (20% of the mean size) in rev-vdW-DF2, 0.33 (37%) in r²SCAN+rVV10, 0.18 (21%) in optB88-vdW and 0.27 (30%) in RPBE. These are too few for a pass.", "A lower arrangement may exist. A fragment that is no step's reactant has seldom had such a start.", "It found one for 1 of the 2 that had none.", "In 14 random cases with no spin in the narrower cells, VASP's r²SCAN+rVV10 gave the saddles' heights over their two ends within 0.008 eV of this program's on average (1.0% of their mean size), and 0.04 eV at worst."], "outcome": "The top is a saddle that was converged on DFT's forces, with a negative curvature along its mode. DFT relaxations from its two sides gave the structures before and after it. Those could stop at 0.05 eV/Å, so either may be a shelf and no true minimum.", "top_above_the_reactants_eV": {"covered": {"rev-vdW-DF2": 1.38, "r²SCAN+rVV10": 1.64, "optB88-vdW": 1.42, "RPBE": 1.85, "range": "0.47 eV, 30% of their mean size (0.26 eV without RPBE)"}, "clean": {"rev-vdW-DF2": 0.29, "r²SCAN+rVV10": 0.32, "optB88-vdW": 0.38, "RPBE": 0.31}}, "top_above_the_free_molecule_eV": {"covered": {"r²SCAN+rVV10": 1.2, "RPBE": 2.42, "signs": "agree"}, "clean": {"rev-vdW-DF2": -0.04, "r²SCAN+rVV10": -0.02, "optB88-vdW": -0.01, "RPBE": 0.46}}, "top_above_the_products_eV": {"covered": {"r²SCAN+rVV10": 1.57, "optB88-vdW": 1.22, "RPBE": 1.36}, "clean": {"rev-vdW-DF2": 1.47, "r²SCAN+rVV10": 1.68, "optB88-vdW": 1.54, "RPBE": 1.5}}, "reaction_energy_eV": {"covered": {"r²SCAN+rVV10": 0.07, "optB88-vdW": 0.2, "RPBE": 0.5, "signs": "agree"}, "clean": {"rev-vdW-DF2": -1.18, "r²SCAN+rVV10": -1.35, "optB88-vdW": -1.16, "RPBE": -1.19}}, "rise_of_the_top_from_the_clean_face_eV": {"r²SCAN+rVV10": 1.22, "optB88-vdW": 1.09, "RPBE": 1.96, "signs": "agree"}, "rates": {"about": "By transition-state theory, at kT/h over the highest in free energy of the top and the two sides, with no tunnelling, diffusion or count of equivalent paths. Where two fragments meet, a constant is per site, and is to be multiplied by both coverages. The adsorbate's atoms vibrate harmonically on a rigid slab, with imaginary modes and those under 50 cm⁻¹ raised to that, which understates the entropy of what is loosely bound. They leave out the layer's own vibrations and the entropy of its arrangements.", "°C": [200, 300, 400], "forward": {"rev-vdW-DF2_zero_point_change_to_the_top_eV": -0.07, "rev-vdW-DF2_prefactor_over_the_top_at_300_°C_per_s": "5.2e+11", "log10_rate_constant_per_s": {"rev-vdW-DF2": [-2.3, 0.2, 1.9], "r²SCAN+rVV10": [-5.0, -2.1, 0.0], "optB88-vdW": [-2.7, -0.2, 1.6], "RPBE": [-7.3, -4.0, -1.6], "range": [5.0, 4.2, 3.5], "range_without_RPBE": [2.7, 2.3, 1.9]}}, "backward": {"rev-vdW-DF2_zero_point_change_to_the_top_eV": -0.04, "rev-vdW-DF2_prefactor_over_the_top_at_300_°C_per_s": "5.5e+12", "log10_rate_constant_per_s": {"rev-vdW-DF2": [-0.2, 2.1, 3.8], "r²SCAN+rVV10": [-3.6, -0.7, 1.3], "optB88-vdW": [0.1, 2.3, 3.9], "RPBE": [-1.4, 1.2, 2.9], "range": [3.7, 3.0, 2.6], "range_without_RPBE": [3.7, 3.0, 2.6]}}, "from_the_gas": {"about": "Of an ideal gas that is trapped at every collision, and then either leaves or takes this step, on 15 sites a nm². It assumes a free way to where the path begins, which may be a ready hole in the layer, so the real chance may be orders of magnitude lower.", "collisions_per_site_and_s_at_10_Pa": [9900.0, 9000.0, 8300.0], "log10_chance_per_collision_if_the_way_in_is_free": {"rev-vdW-DF2": [-15.1, -13.0, -11.5], "r²SCAN+rVV10": [-16.3, -14.0, -12.3], "optB88-vdW": [-15.1, -13.0, -11.5], "RPBE": [-29.4, -24.8, -21.5], "range": [14.3, 11.8, 10.0], "range_without_RPBE": [1.2, 1.0, 0.8]}}}, "in_rev-vdW-DF2": {"apart": {"SiH3Cl*": "it lies clear of the slab", "H*": "H to 1 Si", "SiH2Cl*": "Si to 1 Si"}, "along_the_path": {"before": {"eV_against_the_top_on_the_structures_mesh": -0.72, "parting_Si1–H3_Å": 1.53, "bonded": "no bond to the slab"}, "top": {"eV_against_the_top_on_the_structures_mesh": 0.0, "parting_Si1–H3_Å": 2.12, "bonded": "Si to 1 Si; H to 1 Si"}, "after": {"eV_against_the_top_on_the_structures_mesh": -0.53, "parting_Si1–H3_Å": 3.13, "bonded": "Si to 1 Si; H to 1 Si"}}, "at_the_top": {"bonds_to_the_slab_Å": {"Si1–Si(s)": [2.48], "H3–Si(s)": [1.58]}, "own_bonds_Å": {"Si1–H2": 1.48, "Si1–H4": 1.48, "Si1–Cl5": 2.06}, "bader_charge_e": -0.25, "bader_charges_e": {"Si1": 2.23, "H2": -0.61, "H3": -0.55, "H4": -0.59, "Cl5": -0.73}, "work_function_eV": {"the_layer_alone": 5.82, "with_it": 5.68}, "wavenumbers_cm-1": "286i 48 70 156 174 219 463 515 515 673 720 867 1692 2195 2241", "to_the_nearest_spectators_Å": ["H4–Cl(l) 2.56", "H2–Cl(l) 2.88", "Si1–Cl(l) 3.38"], "structure_Å": "Si1 0.00 0.00 1.46; H2 0.75 1.27 1.42; H3 -1.59 0.50 0.15; H4 0.79 -1.20 1.84; Cl5 -1.52 0.19 2.84; Si(s) -0.60 -0.05 -0.95; Cl(l) 2.30 -3.12 1.10; Cl(l) 2.37 3.62 1.04; Cl(l) -1.16 -3.13 0.96"}}, "notes": ["On the clean face, the saddle's mode hardly changes the reacting Si–H distance, so it's mainly another motion, such as a turn, a slide or an approach to the slab.", "The two faces' tops are bound in unlike ways, so their difference includes a change of path.", "In RPBE the reactant lies above the free molecule at this structure, so barriers and rates from that state mean little there."], "notes_on_the_results": {"doubts": ["SiH3Cl*, with the layer, moves an atom of the slab by about 1.75 Å, so it doesn't simply lie on the face as that was cut.", "H*, with the layer, moves an atom of the slab by about 1.74 Å, so it doesn't simply lie on the face as that was cut.", "SiH2Cl*, with the layer, moves an atom of the slab by about 1.88 Å, so it doesn't simply lie on the face as that was cut.", "The top, with the layer, moves an atom of the slab by about 1.76 Å, so it doesn't simply lie on the face as that was cut."]}, "run_times": ["a search for a fragment's layers with the learned potential PET-MAD (102 atoms): 2,910 s on 16 vCPUs (AMD EPYC).", "anneals by molecular dynamics, and relaxations with a learned potential, and not DFT (94 atoms): 142 s on one shared H100.", "relaxations with a learned potential, and not DFT (94 atoms): 2 s on one shared H100.", "rev-vdW-DF2 relaxation of a slab in our DFT code, 5 runs (94 atoms): 47 to 220 s each on 16 vCPUs (AMD EPYC).", "rev-vdW-DF2 single point on a slab in our DFT code, with a search for lower electronic states, 3 runs (94 to 99 atoms): 21 to 470 s each on 16 vCPUs (AMD EPYC, Intel Xeon).", "a search for a fragment's poses with the learned potential PET-MAD (89 atoms): 133 s on 16 vCPUs (AMD EPYC).", "a search for a step's saddles with the learned potential PET-MAD, 2 runs (89 to 99 atoms): 1,253 to 1,420 s each on 16 vCPUs (AMD EPYC).", "a search for a fragment's poses among spectators with the learned potential PET-MAD (99 atoms): 654 s on 16 vCPUs (AMD EPYC).", "rev-vdW-DF2 search for a saddle and its ends in our DFT code, with the learned potential PET-MAD choosing the steps (99 atoms): 4,884 s on 16 vCPUs (Intel Xeon).", "r²SCAN+rVV10 single point on a slab in our DFT code, with a search for lower electronic states, 2 runs (94 to 99 atoms): 152 to 244 s each on 16 vCPUs (AMD EPYC, Intel Xeon).", "optB88-vdW single point on a slab in our DFT code, with a search for lower electronic states, 2 runs (94 to 99 atoms): 37 to 48 s each on 16 vCPUs (AMD EPYC).", "RPBE single point on a slab in our DFT code, with a search for lower electronic states, 2 runs (94 to 99 atoms): 29 to 53 s each on 16 vCPUs (AMD EPYC).", "rev-vdW-DF2 force constants of an adsorbate by finite differences in our DFT code (99 atoms): 316 s on 16 vCPUs (AMD EPYC)."]}